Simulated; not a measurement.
{"formula": "PdCl3", "space_group": "C2/c", "property": "refractive index and optical absorption", "method": {"name": "r²SCAN by independent particles, moved to HSE06's gap, without excitons, local fields, phonons or spin–orbit coupling", "program": "dft", "known_error": "In our tests on 54 crystals with direct gaps over 1.2 eV, it missed the refractive index measured below the gap by 3% on average, while Abbe numbers were about a quarter too high, and absorption near the edge was often only half the measured."}, "notes": ["The onsets share the error of HSE06's gap. We have no test on such crystals, and in our tests on nine compounds of Pd, Pt or Ir without moments, none an oxide, fluoride or chloride, HSE06 missed the measured gap by 0.3 eV on average, either way.", "Coordinates of k are in the reciprocal axes of the conventional cell."], "caution": "The crystal's structure or ground state is in some doubt; see the notes after the results.", "structure": {"cell": {"a": 6.195, "b": 10.49, "c": 11.597, "beta": 100.83}, "sites": [["Pd", "4c", 0.25, 0.25, 0], ["Pd", "4e", 0, 0.5854, 0.25], ["Cl", "8f", 0.097, 0.2504, 0.6188], ["Cl", "8f", 0.124, 0.4283, 0.1369], ["Cl", "8f", 0.1561, 0.0924, 0.1237]], "relaxed_in": "r²SCAN", "starting_structure": "a guess, made by putting other elements into another crystal's structure, and relaxing or resizing it with learned potentials"}, "values": {"refractive_index_at_long_wavelengths": 3.3, "electronic_permittivity": 11.2, "refractive_index_at_589_nm": 2.9, "refractive_index_at_589_nm_by_polarisation": {"at 28° from c": 2.22, "along b": 3.39, "at 39° from a": 3.09}, "birefringence_at_long_wavelengths": 1.152, "birefringence_at_589_nm": 1.171, "abbe_number": null, "onset_of_direct_absorption_at_1_per_μm_eV": 1.52, "onset_above_band_gap_eV": 0.17, "onset_of_direct_absorption_at_10_per_μm_eV": 1.62, "direct_absorption_at_589_nm_per_μm": 63, "efficiency_of_an_ideal_solar_cell_0.5_μm_thick_by_direct_absorption_percent": 27.5}, "ground_state": {"method": "r²SCAN", "program": "dft", "energy_above_hull_meV_per_atom": 0, "magnetic_order": "none"}, "notes_on_the_results": {"notes": ["Every transition is moved up by 0.68 eV, which makes the least direct gap 1.49 eV, as in HSE06. The band gap in HSE06 is 1.35 eV, and without phonons nothing is absorbed between the two.", "The transition across r²SCAN's least direct gap, at the zone-boundary point k = (0, 1, 0), is weak: its Kane energy 2|p|²/m is 0.46 eV, as a mean over polarisations. That is summed over the 2 transitions within about 0.03 eV of the lowest. The first transition at that point whose mean Kane energy is 1 eV or more lies 0.36 eV higher.", "Some polarisation reaches 1 per μm at 1.49 eV, and at 1.63 eV all of them do, a spread of 0.14 eV. The first polarisation lies along b and the last at 39° from a, 90° apart.", "Up to 8 eV, the mean ε₂, smoothed by 0.1 eV, has peaks of 33 at 1.9 eV, 7.5 at 4.5 eV, 2.3 at 5.7 eV and 1.9 at 6.6 eV.", "Light of 589 nm lies above the direct gap, so the index there is the real part of a complex one, which we haven't tested and which can change fast with the wavelength. The mean index doesn't rise from 656 nm to 486, where it is 4.55 and 2.11, so it has no Abbe number.", "The mean indices, the absorption, its onsets and the efficiency are from n and k averaged over the three principal polarisations, whose permittivities are the eigenvalues of the complex tensor. The electronic permittivity is the mean of those eigenvalues in the static limit, and so needn't be the mean index squared. At 589 nm the three polarisations have indices of 2.22, 3.09 and 3.39, and coefficients 4πk/λ of 100, 9.2 and 79 per μm. The onsets that are given for single polarisations are for linear ones, which needn't be these. Where the polarisations differ much, a real film or powder can be far from their mean, depending on its grains' size and orientation. Strong transitions at lower photon energies push at least one polarisation's ε₁ near or below zero there. Local fields and those transitions' lifetimes would move and weaken that resonance, so the values at this wavelength are only rough.", "Sunlight (AM1.5G) offers 34.7 mA/cm² above the band gap of 1.35 eV, of which a film 500 nm thick on a mirror, with no reflection at its front, absorbs 28.5 by direct transitions. With only the radiative loss of a perfect absorber with that gap, a film's efficiency would be 27.5%.", "The remaining notes are on the crystal's structure and ground state.", "In our tests on compounds of Rh, Ir, Pd, Pt or Au with oxygen or a halogen, so narrow a gap in r²SCAN was typically 45 to 65% narrower than HSE06's, which may itself be too wide."]}, "run_times": {"this_property": ["HSE06 single point with band energies (16 atoms, 45 k-points, bands at 10 k-points): 75 s on 16 vCPUs (Intel Xeon).", "r²SCAN single point with independent-particle optics (16 atoms, 108 k-points, 167 bands, k·p interpolation between the k-points): 26 s on 16 vCPUs (AMD EPYC).", "r²SCAN single point with independent-particle optics (16 atoms, 108 k-points, 1 k-point for the optics, 44 empty bands): 13 s on 16 vCPUs (AMD EPYC).", "Together these used 30 vCPU-minutes."]}}